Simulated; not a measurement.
{"formula": "Ga6SnTe10", "space_group": "C2", "property": "electric field gradients and quadrupole couplings", "method": {"name": "r²SCAN+rVV10", "program": "dft", "known_error": "In our tests on 74 crystals, 83 quadrupole couplings of various elements lay typically 10% from the measured ones, and within 25% four times in five, though small ones can be far off."}, "notes": ["The gradients are for atoms at rest. Vzz is the tensor's principal value of largest size. A coupling is the size of eQVzz/h, for the isotope's tabulated quadrupole moment Q (Stone, IAEA, INDC(NDS)-0833, 2021). A site's number counts its element's sites in the structure's order.", "Spin–orbit coupling is left out, which can move the gradients at and beside Sn and Te. In our tests it moved some heavy elements' by next to nothing, and Bi's in Bi₂Se₃ by over half.", "The remaining notes are on the crystal's structure and ground state.", "Without spin–orbit coupling, a narrow gap in r²SCAN+rVV10 of a compound of Sb, Te, Hg or Tl can be too wide as well as too narrow.", "With spin–orbit coupling a gap in r²SCAN+rVV10 is usually too narrow, so it needn't be nearer the real one than the gap without."], "caution": "Some of these results are doubtful; see the notes after them.", "values": {"sites": {"Ga1": {"Vzz_1e21_V_per_m2": -4.73, "asymmetry": 1.0, "isotope": "69Ga", "quadrupole_coupling_size_MHz": 19.6, "highest_NQR_line_MHz": 11.3}, "Ga2": {"Vzz_1e21_V_per_m2": 2.2, "asymmetry": 0.5, "Vzz_axis": "at 87° to its shortest bond (to Te)", "isotope": "69Ga", "quadrupole_coupling_size_MHz": 9.08, "highest_NQR_line_MHz": 4.73}, "Ga3": {"Vzz_1e21_V_per_m2": 2.05, "asymmetry": 0.61, "Vzz_axis": "at 60° to its shortest bond (to Te)", "isotope": "69Ga", "quadrupole_coupling_size_MHz": 8.47, "highest_NQR_line_MHz": 4.49}, "Ga4": {"Vzz_1e21_V_per_m2": 2.54, "asymmetry": 0.4, "Vzz_axis": "at 88° to its shortest bond (to Te)", "isotope": "69Ga", "quadrupole_coupling_size_MHz": 10.5, "highest_NQR_line_MHz": 5.38}, "Ga5": {"Vzz_1e21_V_per_m2": -3.92, "asymmetry": 0.94, "Vzz_axis": "towards a neighbouring Te", "isotope": "69Ga", "quadrupole_coupling_size_MHz": 16.2, "highest_NQR_line_MHz": 9.22}, "Ga6": {"Vzz_1e21_V_per_m2": -3.83, "asymmetry": 0.97, "Vzz_axis": "at 21° to its shortest bond (to Te)", "isotope": "69Ga", "quadrupole_coupling_size_MHz": 15.8, "highest_NQR_line_MHz": 9.08}, "Sn": {"Vzz_1e21_V_per_m2": 2.98, "asymmetry": 0.22}, "Te1": {"Vzz_1e21_V_per_m2": -31.0, "asymmetry": 0.36}, "Te2": {"Vzz_1e21_V_per_m2": 25.2, "asymmetry": 0.89}, "Te3": {"Vzz_1e21_V_per_m2": -53.2, "asymmetry": 0.24}, "Te4": {"Vzz_1e21_V_per_m2": -41.7, "asymmetry": 0.28}, "Te5": {"Vzz_1e21_V_per_m2": -21.0, "asymmetry": 0.69}, "Te6": {"Vzz_1e21_V_per_m2": -12.5, "asymmetry": 0.18}, "Te7": {"Vzz_1e21_V_per_m2": -14.9, "asymmetry": 0.51}, "Te8": {"Vzz_1e21_V_per_m2": -22.8, "asymmetry": 0.11}, "Te9": {"Vzz_1e21_V_per_m2": -12.9, "asymmetry": 0.42}, "Te10": {"Vzz_1e21_V_per_m2": -27.0, "asymmetry": 0.9}, "Te11": {"Vzz_1e21_V_per_m2": -22.1, "asymmetry": 0.64}}}, "structure": {"cell": {"a": 14.522, "b": 14.501, "c": 10.249, "beta": 89.99}, "sites": [["Ga", "4c", 0.0413, 0, 0.3364], ["Ga", "4c", 0.0446, 0.5177, 0.8294], ["Ga", "4c", 0.1414, 0.1982, 0.5748], ["Ga", "4c", 0.2091, 0.5834, 0.1195], ["Ga", "4c", 0.2198, 0.8664, 0.1631], ["Ga", "4c", 0.2467, 0.6287, 0.7458], ["Sn", "4c", 0.1371, 0.3456, 0.2473], ["Te", "2a", 0, 0.3917, 0], ["Te", "2b", 0, 0.3002, 0.5], ["Te", "4c", 0.0597, 0.8321, 0.2608], ["Te", "4c", 0.087, 0.1237, 0.1643], ["Te", "4c", 0.098, 0.5535, 0.3188], ["Te", "4c", 0.1209, 0.6687, 0.9289], ["Te", "4c", 0.1288, 0.018, 0.5684], ["Te", "4c", 0.1698, 0.2184, 0.8311], ["Te", "4c", 0.1796, 0.466, 0.6713], ["Te", "4c", 0.2011, 0.9286, 0.9208], ["Te", "4c", 0.2174, 0.7541, 0.5663]], "relaxed_in": "r²SCAN+rVV10", "starting_structure": "a calculated one from the Materials Project"}, "ground_state": {"method": "r²SCAN+rVV10", "program": "dft", "energy_above_hull_meV_per_atom": 0, "magnetic_order": "none"}, "notes_on_the_results": {"notes": ["By Löwdin's projections, Ga1's p orbital along the axis of Vzz holds 0.67 electrons, and the two across it 0.61 each on average; Ga5's p orbital along the axis of Vzz holds 0.66 electrons, and the two across it 0.62 each on average; Ga6's p orbital along the axis of Vzz holds 0.66 electrons, and the two across it 0.61 each on average. These counts move charge from anions to cations, so they compare only between sites with like neighbours, and to about 0.03 electron. In our tests an imbalance of under 0.2 electron followed the gradient poorly.", "Where the asymmetry is near 1, Vzz's sign and axis say little.", "The remaining notes are on the crystal's structure and ground state.", "The ground state's band edges weren't searched for again with spin–orbit coupling, so its gap with that may be too wide."]}, "run_times": {"this_property": ["r²SCAN+rVV10 single point with electric field gradients (34 atoms, 36 k-points): 2.0 min on 16 vCPUs (Intel Xeon).", "r²SCAN+rVV10 single point (34 atoms, 36 k-points): 58 s on 16 vCPUs (AMD EPYC).", "Together these used 47 vCPU-minutes."]}}